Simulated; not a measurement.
{"formula": "MnF2", "space_group": "P4_2/mnm", "property": "band gap", "method": {"name": "HSE06, without phonons or spin–orbit coupling", "program": "dft", "known_error": "We have no test on such salts of divalent manganese, and in our tests on ten ionic halides without moments, to which it gave 4 to 6 eV, HSE06 was 1.1 to 2.6 eV narrower than the measured band gap."}, "notes": ["Excitations within a partly filled d shell can absorb light far below this gap.", "The remaining notes are on the crystal's structure and ground state.", "r²SCAN+U can choose the wrong magnetic order, or give one to a crystal that really has none."], "structure": {"cell": {"a": 4.887, "c": 3.319}, "sites": [["Mn", "2a", 0, 0, 0], ["F", "4f", 0.3051, 0.3051, 0]], "relaxed_in": "r²SCAN+U (U = 1.7 eV on Mn)", "starting_structure": "a measured one from the Crystallography Open Database"}, "values": {"band_gap_eV": 4.81, "gap_type": "indirect", "valence_top_at": "X", "conduction_bottom_at": "Γ", "least_direct_gap_eV": 4.84, "least_direct_gap_at": "Γ", "sizes_of_the_largest_moments_within_atomic_spheres_μB": {"Mn": 4.27}}, "measured": ["Measured: band gap 9.0 eV (rutile).", "Measured: ordered moment 5 μB (rutile, for Mn).", "Measured: ordered moment 5.12 μB (for Mn, neutron powder diffraction)."], "ground_state": {"method": "r²SCAN+U", "program": "dft", "energy_above_hull_meV_per_atom": 0, "band_gap_eV": 3.65, "magnetic_order": "antiferromagnetic"}, "run_times": {"this_property": ["HSE06 single point with band energies (6 atoms, 64 k-points, bands at 2 k-points, spin-polarised): 18 s on 16 vCPUs (Intel Xeon)."]}}